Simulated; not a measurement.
{"material": "amorphous Si₀.₈Ta₀.₂O₂.₁ on InAs", "family": "amorphous insulators on silicon, germanium and other cubic channels", "design": {"channel": "InAs", "host": "Si", "guest": "Ta", "share": 0.2, "nitrogen": 0}, "what": "one cell of amorphous Si₀.₈Ta₀.₂O₂.₁", "formula": "Ta8O84Si32", "method": "Quenched from the melt with the learned potential PET-MAD, which also gave the vibrations, and relaxed with its cell in r²SCAN (our DFT code). The gap with vibrations is from one snapshot, so its difference from the gap at rest is noisy. A gap is at Γ. It passes over one filled level for every 20 anions, and up to as many empty ones that are spread over fewer than ten atoms. The optical permittivity is from r²SCAN in VASP.", "check_against_measurements": {"summary": "This method failed its check, against internal photoemission from one group on 12 channels and photoemission from seven groups on silicon. Between channels, a change in the insulator's conduction edge over the channel's valence edge was 0.68 eV off (root mean square), where 0.5 was allowed and predicting no change gives 0.70. A change of insulator was 0.69 eV off for electrons, against 0.64, and 0.87 for holes, against 0.92. Without silica, both were about twice as far off as predicting no change. Against internal photoemission, the conduction edges of insulators other than silica lay 0.5 eV too low on silicon, on average, and 0.5 eV too high on germanium. Barriers for holes were 0.7 eV too high on average, and Al₂O₃'s and HfO₂'s on silicon 0.9 to 2.3 eV too high. Nine of the alloy channels weren't compared, SiGe among them. The channel's gap, which the barrier for electrons subtracts, is unchecked, as are the density, the permittivity and the bonds.", "properties": {}}, "caveats": ["By our own rule, a cell is partly crystallised if its cations' strongest Bragg peak is over half a perfect crystal's. Glassy ones have 0.15 to 0.4 of it, and some lie between.", "The hybrid's gaps of these glasses can miss those of real films by about 2 eV either way. Silica's is 9.9 eV against a measured 8.9 (Afanas'ev and Stesmans, 2000)."], "quench_ps": 13.8, "partly_crystallised": false, "density_g_cm3": 3.299, "optical_permittivity_zz": 2.487, "gap_ev": {"r2scan": 5.294, "hse06": 6.486, "dielectric_dependent_pbe0": 8.831, "dielectric_dependent_pbe0_with_vibrations": 8.425}, "cations": {"Si": {"anions_around": 4.0, "median_bond_angstrom": 1.619}, "Ta": {"anions_around": 5.0, "median_bond_angstrom": 1.926}}, "largest_force_left_ev_angstrom": 0.033, "structure_from_learned_potential": {"lattice_angstrom": [[12.294, 0.0, 0.0], [0.0, 12.294, 0.0], [0.0, 0.0, 12.294]], "sites_fractional": [["O", 0.655, 0.0941, 0.105], ["O", 0.5605, 0.0187, 0.6792], ["O", 0.2384, 0.0182, 0.1554], ["O", 0.2902, 0.7182, 0.2902], ["O", 0.7976, 0.5404, 0.6279], ["O", 0.9615, 0.025, 0.2672], ["O", 0.0101, 0.6396, 0.6085], ["Ta", 0.9057, 0.3833, 0.6044], ["O", 0.7175, 0.5394, 0.0448], ["O", 0.9308, 0.2717, 0.0572], ["O", 0.3535, 0.4343, 0.9169], ["O", 0.4378, 0.8131, 0.1503], ["O", 0.4559, 0.2393, 0.883], ["O", 0.599, 0.9085, 0.0149], ["Si", 0.2602, 0.7166, 0.951], ["O", 0.3974, 0.4397, 0.121], ["Si", 0.3939, 0.5153, 0.0131], ["Si", 0.328, 0.9321, 0.8679], ["O", 0.9109, 0.2269, 0.2529], ["O", 0.0229, 0.8477, 0.5738], ["O", 0.2421, 0.248, 0.8703], ["Ta", 0.4922, 0.3508, 0.6068], ["Ta", 0.2481, 0.0055, 0.2948], ["Si", 0.6069, 0.5939, 0.0904], ["Si", 0.8744, 0.114, 0.3082], ["O", 0.9831, 0.4547, 0.1938], ["Si", 0.5655, 0.8412, 0.1223], ["O", 0.2728, 0.1477, 0.3511], ["O", 0.6241, 0.7225, 0.113], ["Si", 0.9197, 0.198, 0.949], ["Si", 0.8781, 0.6524, 0.6128], ["Si", 0.4763, 0.4427, 0.2271], ["O", 0.7825, 0.2922, 0.5723], ["O", 0.1417, 0.1382, 0.7081], ["O", 0.7987, 0.6802, 0.9107], ["O", 0.2637, 0.3449, 0.4409], ["Si", 0.8445, 0.7214, 0.3683], ["O", 0.7242, 0.4929, 0.8285], ["O", 0.5698, 0.5329, 0.2018], ["O", 0.312, 0.6179, 0.0211], ["Ta", 0.6652, 0.9544, 0.5872], ["O", 0.1129, 0.6058, 0.2631], ["Si", 0.9908, 0.5843, 0.2197], ["O", 0.9165, 0.8284, 0.3377], ["O", 0.9744, 0.6533, 0.1088], ["O", 0.5315, 0.3272, 0.2554], ["Si", 0.6861, 0.5245, 0.7074], ["O", 0.9952, 0.2638, 0.634], ["O", 0.583, 0.683, 0.515], ["O", 0.4201, 0.7133, 0.6615], ["Si", 0.3283, 0.46, 0.4346], ["Si", 0.0293, 0.7639, 0.0619], ["O", 0.9596, 0.4394, 0.4864], ["Si", 0.5655, 0.2458, 0.3533], ["Si", 0.9471, 0.9341, 0.6378], ["O", 0.7552, 0.9113, 0.8748], ["O", 0.2422, 0.5584, 0.4316], ["O", 0.2057, 0.7342, 0.6278], ["O", 0.9528, 0.8199, 0.9712], ["Si", 0.0081, 0.9028, 0.278], ["O", 0.1276, 0.182, 0.4934], ["O", 0.4406, 0.9969, 0.873], ["Si", 0.0912, 0.7356, 0.5638], ["Si", 0.7844, 0.5525, 0.9325], ["O", 0.3661, 0.9122, 0.3273], ["O", 0.6312, 0.1128, 0.8716], ["O", 0.7154, 0.7333, 0.3421], ["O", 0.8993, 0.4894, 0.9434], ["Si", 0.1279, 0.2739, 0.949], ["Si", 0.5509, 0.7145, 0.64], ["O", 0.4997, 0.7444, 0.338], ["O", 0.3494, 0.1294, 0.7262], ["O", 0.8398, 0.096, 0.9649], ["O", 0.541, 0.2262, 0.6785], ["O", 0.8163, 0.9314, 0.608], ["Ta", 0.6959, 0.0271, 0.9702], ["O", 0.0776, 0.3825, 0.8955], ["O", 0.3131, 0.8752, 0.7485], ["Si", 0.7572, 0.1989, 0.4836], ["O", 0.3789, 0.3596, 0.72], ["Ta", 0.8611, 0.8105, 0.8485], ["O", 0.605, 0.9224, 0.2217], ["O", 0.2314, 0.0251, 0.8738], ["Ta", 0.019, 0.3088, 0.1806], ["O", 0.8961, 0.619, 0.304], ["O", 0.5532, 0.123, 0.3011], ["O", 0.6861, 0.0985, 0.5287], ["O", 0.9562, 0.9074, 0.7661], ["O", 0.615, 0.432, 0.6458], ["Si", 0.9522, 0.4042, 0.858], ["O", 0.6068, 0.6263, 0.7192], ["O", 0.1433, 0.2902, 0.0779], ["Si", 0.1942, 0.2432, 0.3975], ["O", 0.8696, 0.1456, 0.4364], ["O", 0.1201, 0.7245, 0.4358], ["Si", 0.1945, 0.6526, 0.3547], ["O", 0.0495, 0.1697, 0.9231], ["O", 0.0406, 0.8482, 0.1626], ["O", 0.4069, 0.4654, 0.5381], ["O", 0.9522, 0.4544, 0.738], ["O", 0.9892, 0.0514, 0.5997], ["O", 0.3173, 0.8362, 0.9577], ["O", 0.8853, 0.2875, 0.8566], ["O", 0.2697, 0.6807, 0.8231], ["Si", 0.6062, 0.7618, 0.4112], ["Si", 0.3036, 0.7486, 0.7137], ["O", 0.7583, 0.0603, 0.2813], ["Si", 0.3676, 0.3256, 0.8461], ["Si", 0.0636, 0.1579, 0.605], ["O", 0.4005, 0.4767, 0.3268], ["Si", 0.3969, 0.7948, 0.2752], ["O", 0.6934, 0.2589, 0.3839], ["O", 0.5007, 0.278, 0.4655], ["O", 0.8463, 0.7291, 0.7128], ["O", 0.5142, 0.5683, 0.9979], ["O", 0.1398, 0.7324, 0.9996], ["O", 0.8437, 0.7034, 0.4979], ["Ta", 0.4981, 0.1151, 0.7817], ["Si", 0.6387, 0.0507, 0.2294], ["O", 0.1169, 0.2834, 0.2986], ["O", 0.6145, 0.8254, 0.6638], ["Si", 0.2378, 0.1264, 0.7915], ["O", 0.1226, 0.9266, 0.3411], ["O", 0.6196, 0.8871, 0.4563]]}, "structure_after_r2scan": {"lattice_angstrom": [[12.225, -0.255, 0.297], [-0.255, 12.186, -0.045], [0.297, -0.045, 12.48]], "sites_fractional": [["O", 0.673, 0.0897, 0.1174], ["O", 0.599, 0.0331, 0.7069], ["O", 0.2591, 0.9898, 0.1308], ["O", 0.2916, 0.7057, 0.2942], ["O", 0.7996, 0.5405, 0.6313], ["O", 0.9656, 0.0266, 0.2766], ["O", 0.0044, 0.6435, 0.6106], ["Ta", 0.9163, 0.3877, 0.597], ["O", 0.7141, 0.5312, 0.0345], ["O", 0.9301, 0.2795, 0.0467], ["O", 0.3532, 0.4327, 0.9389], ["O", 0.4451, 0.7897, 0.1577], ["O", 0.4615, 0.2487, 0.89], ["O", 0.588, 0.9127, 0.0222], ["Si", 0.2569, 0.7157, 0.9565], ["O", 0.3938, 0.4524, 0.1415], ["Si", 0.391, 0.521, 0.0299], ["Si", 0.3241, 0.9344, 0.8666], ["O", 0.8948, 0.2159, 0.2328], ["O", 0.032, 0.8528, 0.5796], ["O", 0.2466, 0.2505, 0.8719], ["Ta", 0.4835, 0.3497, 0.6079], ["Ta", 0.2536, 0.9923, 0.269], ["Si", 0.6131, 0.5958, 0.0893], ["Si", 0.8726, 0.1115, 0.3097], ["O", 0.9785, 0.4518, 0.1978], ["Si", 0.5694, 0.8359, 0.1261], ["O", 0.2631, 0.1414, 0.3121], ["O", 0.6408, 0.726, 0.1089], ["Si", 0.9214, 0.1996, 0.9428], ["Si", 0.8734, 0.6584, 0.6116], ["Si", 0.4811, 0.4497, 0.2375], ["O", 0.7867, 0.2983, 0.5716], ["O", 0.1566, 0.1553, 0.7], ["O", 0.787, 0.672, 0.8942], ["O", 0.2687, 0.3378, 0.3959], ["Si", 0.8377, 0.717, 0.3707], ["O", 0.7122, 0.4803, 0.8203], ["O", 0.5801, 0.5362, 0.2024], ["O", 0.3082, 0.6211, 0.0273], ["Ta", 0.6731, 0.9596, 0.5936], ["O", 0.1013, 0.6115, 0.2713], ["Si", 0.9824, 0.5825, 0.2257], ["O", 0.9153, 0.8225, 0.3339], ["O", 0.966, 0.651, 0.1174], ["O", 0.5293, 0.3308, 0.263], ["Si", 0.6809, 0.5236, 0.7038], ["O", 0.0104, 0.2721, 0.6152], ["O", 0.5806, 0.6819, 0.523], ["O", 0.4166, 0.7015, 0.6703], ["Si", 0.3234, 0.4543, 0.4306], ["Si", 0.0185, 0.7605, 0.0586], ["O", 0.967, 0.4509, 0.48], ["Si", 0.5652, 0.2479, 0.356], ["Si", 0.9523, 0.9387, 0.6404], ["O", 0.7499, 0.9085, 0.8837], ["O", 0.2301, 0.5439, 0.4272], ["O", 0.2034, 0.7314, 0.6384], ["O", 0.9485, 0.8021, 0.9613], ["Si", 0.0033, 0.9014, 0.2683], ["O", 0.1453, 0.1753, 0.4838], ["O", 0.4374, 0.0044, 0.8737], ["Si", 0.095, 0.7383, 0.5707], ["Si", 0.777, 0.5431, 0.9185], ["O", 0.3669, 0.9084, 0.32], ["O", 0.6281, 0.1257, 0.8955], ["O", 0.7102, 0.7316, 0.3481], ["O", 0.8948, 0.4891, 0.9265], ["Si", 0.1288, 0.2805, 0.945], ["Si", 0.5485, 0.7137, 0.6471], ["O", 0.4948, 0.7459, 0.3542], ["O", 0.3614, 0.1327, 0.7309], ["O", 0.8426, 0.0934, 0.96], ["O", 0.5411, 0.2331, 0.6797], ["O", 0.8233, 0.937, 0.6055], ["Ta", 0.6938, 0.0292, 0.9766], ["O", 0.0822, 0.3872, 0.8888], ["O", 0.3179, 0.8719, 0.7509], ["Si", 0.7575, 0.2073, 0.4812], ["O", 0.3861, 0.3705, 0.7359], ["Ta", 0.8545, 0.8101, 0.8467], ["O", 0.6029, 0.9168, 0.2266], ["O", 0.2257, 0.0243, 0.8642], ["Ta", 0.0113, 0.3066, 0.1741], ["O", 0.8826, 0.6097, 0.3095], ["O", 0.5557, 0.1233, 0.3034], ["O", 0.687, 0.1013, 0.5256], ["O", 0.9522, 0.9153, 0.7675], ["O", 0.6058, 0.442, 0.6313], ["Si", 0.9586, 0.4046, 0.8477], ["O", 0.6103, 0.6303, 0.7221], ["O", 0.1411, 0.2969, 0.0721], ["Si", 0.1907, 0.2333, 0.3726], ["O", 0.873, 0.1607, 0.4307], ["O", 0.1301, 0.7251, 0.4457], ["Si", 0.1892, 0.6451, 0.3599], ["O", 0.0519, 0.1721, 0.9186], ["O", 0.0183, 0.8595, 0.1457], ["O", 0.376, 0.4421, 0.5449], ["O", 0.9638, 0.4545, 0.7296], ["O", 0.9993, 0.0577, 0.6036], ["O", 0.314, 0.8389, 0.9566], ["O", 0.8925, 0.2836, 0.8476], ["O", 0.2624, 0.6766, 0.8307], ["Si", 0.6027, 0.7638, 0.4211], ["Si", 0.3007, 0.7431, 0.7212], ["O", 0.7563, 0.047, 0.2983], ["Si", 0.3724, 0.3318, 0.8582], ["Si", 0.0792, 0.1646, 0.5985], ["O", 0.4202, 0.4933, 0.3449], ["Si", 0.3994, 0.7858, 0.2822], ["O", 0.6933, 0.2657, 0.3862], ["O", 0.4967, 0.273, 0.4687], ["O", 0.8394, 0.7408, 0.7061], ["O", 0.5128, 0.5764, 0.0083], ["O", 0.1352, 0.7294, 0.0069], ["O", 0.8412, 0.705, 0.4986], ["Ta", 0.5082, 0.1254, 0.7931], ["Si", 0.6426, 0.0456, 0.2384], ["O", 0.0977, 0.2685, 0.292], ["O", 0.6034, 0.8328, 0.6686], ["Si", 0.2423, 0.1304, 0.7874], ["O", 0.1241, 0.9119, 0.3163], ["O", 0.6225, 0.8892, 0.4656]]}, "run_times": ["r²SCAN and HSE06 on the channel's crystal in our DFT code (8 atoms): 52 s on 16 vCPUs (AMD EPYC).", "melt, quench and vibrations of the glass with PET-MAD, 6 runs (124 atoms): 1,035 to 2,204 s each on 4 vCPUs (AMD EPYC, Intel Xeon).", "r²SCAN relaxation of the glass in our DFT code, 6 runs (124 atoms): 179 to 843 s each on 16 vCPUs (AMD EPYC).", "levels of the glass in our DFT code, once with HSE06 and twice with dielectric-dependent PBE0, 6 runs (124 atoms): 319 to 1,192 s each on 16 vCPUs (AMD EPYC, Intel Xeon).", "melt and quench of the insulator on the channel with PET-MAD, 10 runs (255 atoms): 1,071 to 1,576 s each on 16 vCPUs (AMD EPYC).", "r²SCAN relaxation of the stack in our DFT code, 10 runs (255 atoms): 406 to 662 s each on 16 vCPUs (AMD EPYC, Intel Xeon)."]}